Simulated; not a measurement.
{"formula": "Ba2BiVO6", "space_group": "Cmc2_1", "property": "phonon spectrum", "method": {"name": "harmonic phonons by finite displacements in r²SCAN", "program": "The DFT code for the forces and phonopy 4.13 for the interpolation, with our own scripts for the force constants and sums", "known_error": "In our tests of r²SCAN on insulators without moments, the highest optical frequency at Γ, without any longitudinal shift, was typically 1.3% from the measured one (91 crystals) and the entropy at 298 K 1.2% (62), with nine in ten within about 6 and 4%, but one soft polar mode was 30% too low."}, "notes": ["The force constants are from frozen waves at 6 distinct wavevectors, on a superlattice that is at least 11 Å across.", "The LO–TO splitting is from Born charges and ε∞ found by perturbation theory with r²SCAN.", "The optical frequencies at Γ are without the shift of the longitudinal modes.", "The sums over the modes are given whether or not the crystal survives to each temperature, and leave out anharmonicity and thermal expansion.", "An instability between the calculated wavevectors could be missed, as could a weak one to a uniform strain.", "The Debye temperature is that of a Debye spectrum with the same mean frequency, and can lie far from the usual one, which rests on the sound waves.", "The dispersion's lines are in the reciprocal axes of the conventional cell, and run from Γ up to the wave that doubles the primitive cell. A point with * is interpolated, which is least sure for the lowest branches, and can make a real mode imaginary. At ζ = 0 the longitudinal modes have their shift for that direction.", "Wavevectors q are in the reciprocal axes of the conventional cell. After ≡ comes the shortest equivalent one.", "The vibrations are calculated without spin–orbit coupling, which can shift them with such heavy atoms.", "The remaining notes are on the crystal's structure and ground state.", "With spin–orbit coupling a gap in r²SCAN is usually too narrow, so it needn't be nearer the real one than the gap without."], "values": {"has_imaginary_modes": false, "highest_frequency_cm-1": 867, "optical_frequencies_at_gamma_cm-1": [55, 58, 58, 60, 61, 72, 78, 93, 96, 102, 107, 107, 108, 110, 116, 121, 126, 132, 143, 148, 150, 162, 164, 190, 192, 202, 205, 207, 225, 250, 252, 306, 310, 318, 341, 342, 355, 358, 361, 361, 379, 379, 396, 400, 433, 444, 444, 511, 534, 777, 787, 802, 803, 820, 829, 840, 842], "highest_longitudinal_frequency_at_gamma_cm-1": 867, "frequencies_at_zone_boundary_cm-1": {"q = (1, 0, 0) ≡ (0, 1, 0)": [17, 24, 34, 48, 51, 62, 64, 69, 71, 77, 78, 88, 93, 96, 101, 106, 123, 128, 128, 134, 142, 142, 143, 165, 166, 172, 186, 204, 205, 209, 210, 225, 252, 257, 309, 315, 320, 349, 349, 351, 361, 370, 376, 379, 387, 403, 407, 413, 416, 444, 522, 537, 788, 793, 804, 812, 831, 837, 840, 850], "q = (1/2, 1/2, 0)": [32, 34, 35, 43, 46, 58, 69, 75, 76, 80, 83, 90, 96, 98, 105, 110, 110, 116, 119, 127, 142, 144, 152, 161, 165, 177, 190, 194, 204, 214, 214, 225, 252, 256, 306, 314, 321, 336, 352, 355, 357, 362, 375, 387, 391, 396, 399, 428, 438, 444, 515, 537, 780, 802, 810, 813, 830, 838, 841, 843], "q = (0, 0, 1/2)": [35, 35, 53, 53, 56, 56, 73, 73, 75, 75, 89, 89, 95, 95, 96, 96, 115, 115, 130, 130, 135, 135, 140, 140, 159, 159, 199, 199, 202, 202, 272, 272, 294, 294, 322, 322, 328, 328, 346, 346, 363, 363, 382, 382, 401, 401, 415, 415, 463, 463, 502, 502, 788, 788, 807, 807, 840, 840, 854, 854], "q = (1/2, 1/2, 1/2)": [38, 38, 49, 49, 56, 56, 68, 68, 75, 75, 83, 83, 98, 98, 103, 103, 113, 113, 127, 127, 140, 140, 146, 146, 156, 156, 199, 199, 209, 209, 274, 274, 299, 299, 314, 314, 335, 335, 343, 343, 368, 368, 385, 385, 394, 394, 407, 407, 463, 463, 502, 502, 789, 789, 803, 803, 841, 841, 856, 856], "q = (1, 0, 1/2)": [42, 42, 44, 44, 51, 51, 67, 67, 69, 69, 85, 85, 101, 101, 105, 105, 117, 117, 125, 125, 144, 144, 144, 144, 155, 155, 207, 207, 208, 208, 273, 273, 305, 305, 316, 316, 324, 324, 343, 343, 368, 368, 383, 383, 397, 397, 407, 407, 456, 456, 502, 502, 789, 789, 809, 809, 840, 840, 853, 853]}, "dispersion_cm-1": {"(ζ, 0, 0)": {"ζ = 0": [0, 0, 0, 55, 58, 58, 60, 61, 72, 78, 93, 96, 101, 107, 107, 108, 110, 116, 121, 127, 132, 143, 148, 162, 164, 187, 192, 194, 202, 205, 221, 225, 250, 252, 306, 310, 318, 341, 342, 355, 360, 361, 375, 379, 396, 400, 403, 433, 444, 461, 511, 534, 777, 802, 803, 820, 829, 840, 842, 845], "ζ = 1/2*": [19, 32, 36, 40, 54, 62, 67, 72, 76, 78, 88, 88, 95, 96, 101, 105, 115, 117, 124, 126, 141, 144, 151, 157, 164, 185, 194, 195, 203, 212, 212, 226, 252, 253, 307, 313, 321, 344, 344, 356, 356, 368, 375, 385, 389, 394, 406, 426, 438, 444, 518, 535, 778, 803, 812, 816, 825, 840, 841, 845], "ζ = 1": [17, 24, 34, 48, 51, 62, 64, 69, 71, 77, 78, 88, 93, 96, 101, 106, 123, 128, 128, 134, 142, 142, 143, 165, 166, 172, 186, 204, 205, 209, 210, 225, 252, 257, 309, 315, 320, 349, 349, 351, 361, 370, 376, 379, 387, 403, 407, 413, 416, 444, 522, 537, 788, 793, 804, 812, 831, 837, 840, 850]}, "(0, ζ, 0)": {"ζ = 0": [0, 0, 0, 55, 58, 58, 61, 64, 72, 87, 93, 96, 101, 107, 108, 110, 116, 117, 121, 126, 141, 143, 150, 160, 162, 166, 190, 192, 205, 207, 211, 225, 250, 252, 306, 311, 318, 341, 355, 355, 358, 361, 375, 379, 379, 396, 400, 433, 444, 444, 511, 545, 787, 802, 803, 820, 829, 829, 840, 845], "ζ = 1/2*": [13, 23, 35, 36, 52, 59, 63, 71, 76, 80, 84, 89, 94, 101, 105, 107, 119, 124, 127, 130, 138, 139, 153, 162, 165, 169, 188, 199, 203, 210, 210, 225, 252, 254, 306, 314, 319, 344, 352, 353, 360, 366, 374, 377, 386, 398, 398, 426, 434, 444, 516, 542, 787, 797, 804, 818, 829, 833, 840, 847], "ζ = 1": [17, 24, 34, 48, 51, 62, 64, 69, 71, 77, 78, 88, 93, 96, 101, 106, 123, 128, 128, 134, 142, 142, 143, 165, 166, 172, 186, 204, 205, 209, 210, 225, 252, 257, 309, 315, 320, 349, 349, 351, 361, 370, 376, 379, 387, 403, 407, 413, 416, 444, 522, 537, 788, 793, 804, 812, 831, 837, 840, 850]}, "(0, 0, ζ)": {"ζ = 0": [0, 0, 0, 55, 58, 59, 60, 61, 72, 78, 93, 96, 101, 107, 107, 108, 110, 121, 126, 126, 132, 143, 148, 150, 163, 164, 190, 197, 202, 205, 207, 229, 250, 304, 310, 318, 341, 342, 355, 358, 361, 361, 379, 379, 386, 400, 412, 433, 444, 444, 511, 534, 777, 787, 802, 820, 829, 839, 842, 867], "ζ = 1/4*": [25, 27, 46, 54, 54, 61, 65, 66, 67, 84, 86, 88, 100, 102, 104, 106, 114, 116, 121, 130, 131, 141, 141, 146, 155, 169, 200, 201, 201, 202, 229, 258, 262, 307, 310, 325, 337, 342, 343, 354, 358, 364, 381, 382, 391, 401, 417, 431, 436, 458, 506, 523, 780, 793, 797, 822, 831, 840, 844, 864], "ζ = 1/2": [35, 35, 53, 53, 56, 56, 73, 73, 75, 75, 89, 89, 95, 95, 96, 96, 115, 115, 130, 130, 135, 135, 140, 140, 159, 159, 199, 199, 202, 202, 272, 272, 294, 294, 322, 322, 328, 328, 346, 346, 363, 363, 382, 382, 401, 401, 415, 415, 463, 463, 502, 502, 788, 788, 807, 807, 840, 840, 854, 854]}}, "density_of_states": {"bin_width_cm-1": 50, "percent_of_modes": [6, 17, 16, 6, 7, 4, 10, 11, 5, 1, 3, 0, 0, 0, 0, 4, 8, 2]}, "mean_frequency_cm-1": 299, "mean_frequency_by_element_cm-1": {"Ba": 99, "Bi": 110, "V": 415, "O": 379}, "debye_temperature_of_the_mean_frequency_K": 574, "widest_gap_cm-1": 232, "branch_groups": [{"branches": 50, "range_cm-1": [0, 465], "kinetic_energy_percent": {"O": 56, "Ba": 24, "Bi": 12}}, {"branches": 2, "range_cm-1": [500, 545], "kinetic_energy_percent": {"O": 97}}, {"branches": 8, "range_cm-1": [777, 867], "kinetic_energy_percent": {"O": 73, "V": 26}}], "zero_point_energy_meV_per_atom": 55.7, "vibrational_free_energy_meV_per_atom": {"50 K": 55, "100 K": 51, "200 K": 35, "298 K": 11, "600 K": -102, "1000 K": -308}, "vibrational_entropy_J_per_K_mol_atoms": {"50 K": 4.1, "100 K": 10.1, "200 K": 20.1, "298 K": 27.7, "600 K": 43.1, "1000 K": 55.3}, "isochoric_heat_capacity_J_per_K_mol_atoms": {"50 K": 6.3, "100 K": 11.5, "200 K": 17.3, "298 K": 20.2, "600 K": 23.4, "1000 K": 24.3}, "isochoric_specific_heat_at_298_K_J_per_g_K": 0.321, "mean_on_site_force_constant_N_per_m": {"Ba": 101, "Bi": 232, "V": 806, "O": 185}, "rms_displacement_along_one_axis_at_298_K_Å": {"Ba": 0.119, "Bi": 0.102, "V": 0.106, "O": 0.14}, "rms_displacement_along_one_axis_at_0_K_Å": {"Ba": 0.041, "Bi": 0.034, "V": 0.043, "O": 0.068}, "rms_displacement_by_axis_at_298_K_Å": {"Ba": {"a": 0.114, "b": 0.132, "c": 0.11}, "Bi": {"a": 0.11, "b": 0.103, "c": 0.091}, "V": {"a": 0.104, "b": 0.114, "c": 0.099}, "O": {"a": 0.141, "b": 0.149, "c": 0.129}}}, "structure": {"cell": {"a": 10.048, "b": 12.805, "c": 5.86}, "sites": [["Ba", "8b", 0.1977, 0.1117, 0], ["Bi", "4a", 0, 0.4232, 0.0227], ["V", "4a", 0, 0.1873, 0.4526], ["O", "4a", 0, 0.062, 0.3463], ["O", "4a", 0, 0.1909, 0.7442], ["O", "8b", 0.1338, 0.4943, 0.7621], ["O", "8b", 0.139, 0.2454, 0.3405]], "relaxed_in": "r²SCAN", "starting_structure": "a calculated one from the Open Quantum Materials Database"}, "ground_state": {"method": "r²SCAN", "program": "dft", "energy_above_hull_meV_per_atom": 44, "magnetic_order": "none"}, "notes_on_the_results": {"notes": ["The zone's boundary is listed only where a wave doubles the cell. The softest mode there has 81% of its kinetic energy on Ba and 12% on O. O moves furthest.", "The remaining notes are on the crystal's structure and ground state.", "Without spin–orbit coupling, a wide gap in r²SCAN of an oxide of Bi is typically within about 10% of the measured edge of absorption."]}, "run_times": {"this_property": ["r²SCAN single point (20 atoms, 64 k-points): 33 s on 4 vCPUs (AMD EPYC).", "r²SCAN single point, 145 runs: from 9 s (20 atoms, 64 k-points) to 65 s (40 atoms, 32 k-points) on 16 vCPUs (AMD EPYC), summing to 81 min.", "r²SCAN DFPT permittivity and Born charges with their ground state (20 atoms, 32 k-points, further k-points of its own for the field's response): 33 s on 16 vCPUs (AMD EPYC).", "phonopy, phonon spectrum and thermal properties from given force constants (20 atoms): 3 s on 4 vCPUs (AMD EPYC).", "phonopy, phonon density of states from given force constants (20 atoms): 2 s on 4 vCPUs (AMD EPYC).", "phonopy, phonon dispersion from given force constants (20 atoms): 1 s on 4 vCPUs (AMD EPYC).", "Together these used 22 vCPU-hours."]}}